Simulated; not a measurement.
{"formula": "RbSc(SeO3)2", "space_group": "P6_3mc", "property": "the gap in a hybrid that is tuned to an exact condition in this crystal", "method": {"name": "an optimally tuned hybrid, starting from the crystal as relaxed in r²SCAN", "program": "Our DFT code; Quantum ESPRESSO 7.5 and the patched development version 8.0dev_s227 for the tuning; Wannier90 4.0.3", "run_in": "an optimally tuned hybrid with spin–orbit coupling", "in_general": "It is a PBE-based variant of Wing et al.'s hybrid (arXiv:2012.03278). Exact exchange has a share 1/ε∞ at long range. At short range it is tuned until removing an electron from a valence Wannier function costs its level's depth. Elements beyond Ni bring spin–orbit coupling. On 16 simple solids' measured cells, ours missed measured gaps by 0.13 eV on average, 0.4 at worst, allowing for omitted zero-point motion. Quantum ESPRESSO gives the energies, Wannier90 the function, pydefect the images' term and our DFT code the bands. Our own scripts find the share and the function's level and spread, and take spin–orbit coupling and off-mesh edges from a simpler hybrid.", "caveats": ["With r²SCAN's permittivity in place of a hybrid's, this version's gaps lay 0.1 eV under the published method's on average in 16 solids, and 0.3 eV under at most."]}, "notes": ["The crystal as relaxed in r²SCAN was calculated, with no atom moved, in a hybrid based on PBE whose share of exact exchange changes smoothly with the distance between electrons, from one value to another, and is half-way at 1.3 Å. That distance, set by a range parameter of 0.2 per bohr, is held fixed. Quantum ESPRESSO and Wannier90 tuned the share, and our DFT code gave the bands.", "The share at short range was tuned on a Wannier function of the topmost isolated valence bands (12 per formula unit), the one whose mean level was highest in a first trial. Its centre is at O, and its spread is 2.25 Å².", "This is the gap of a rigid lattice. Zero-point motion narrows MgO's by 0.5 eV and LiF's by 1.2 (Miglio et al., arXiv:2011.12765; Engel et al., arXiv:2205.04265)."], "values": {"band_gap_by_the_optimally_tuned_hybrid_in_eV": 7.26, "excess_of_the_least_direct_gap_over_the_band_gap_by_the_optimally_tuned_hybrid_in_eV": 0.04, "tuned_share_of_exact_exchange_at_short_range_in_%": 29.6, "spread_of_the_Wannier_function_that_it's_tuned_on_in_Å²": 2.25}, "structure": {"cell": {"a": 5.622, "c": 12.263}, "sites": [["Rb", "2b", "1/3", "2/3", 0], ["Sc", "2b", "1/3", "2/3", 0.3092], ["Se", "2a", 0, 0, 0.3441], ["Se", "2b", "1/3", "2/3", 0.6527], ["O", "6c", 0.1559, 0.8441, 0.4084], ["O", "6c", 0.4904, 0.5096, 0.7119]], "relaxed_in": "r²SCAN", "starting_structure": "a measured one from the Crystallography Open Database"}, "notes_on_the_results": {"notes": ["At long range the share is 32.0%, the inverse of the electronic permittivity, which by perturbation theory in r²SCAN is 3.12, the mean of the principal values 2.60, 3.38 and 3.38.", "In exact theory, taking an electron out of the highest filled level costs just that level's depth. A solid's bands are too spread out to show whether a hybrid obeys this, so it is asked of the function. In a cell of 60 atoms, with 0.62 eV added for the hole's periodic images, taking the electron out cost 0.05 eV more than the depth at a share of 28%, and 0.12 eV less than the depth at a share of 33%. A straight line through those gives the tuned share, 29.6%. An error of a tenth in the images' term would move that by 1.8 points.", "Band gap in the tuned hybrid, with spin–orbit coupling: 7.26 eV, indirect, from a point near k = (0.12, 0, 0) to M. The least direct gap is 7.29 eV, at Γ. Without the coupling the band gap is the same. The change that the coupling makes was found on a coarser k-mesh. Here k is in the reciprocal axes of the conventional cell."]}, "run_times": {"this_calculation": ["Our DFT code, r²SCAN DFPT permittivity and Born charges with their ground state (20 atoms, 32 k-points, further k-points of its own for the field's response): 23 s on 16 vCPUs (Intel Xeon).", "pydefect, image-charge correction: 2 s on 4 vCPUs (AMD EPYC).", "Our DFT code, PBE-based global hybrid single point with band energies, 2 runs (20 atoms, bands at 3 k-points): 63 s (18 k-points) and 92 s (32 k-points) on 16 vCPUs (Intel Xeon).", "Our DFT code, range-separated hybrid single point, 2 runs (20 atoms): 41 s (18 k-points) and 76 s (32 k-points) on 16 vCPUs (Intel Xeon).", "Our DFT code, r²SCAN+SOC single point with band energies (20 atoms, 32 k-points, with a search for the band edges over many further k-points): 19 s on 16 vCPUs (AMD EPYC).", "Our DFT code, PBE-based global hybrid+SOC single point with band energies (20 atoms, 18 k-points, bands at 3 k-points): 2.5 min on 32 vCPUs (AMD EPYC)."]}}